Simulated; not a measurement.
{"formula": "SrPbO3", "space_group": "Pnma", "property": "an insulator's quasiparticle gap, as photoemission measures it", "method": {"name": "G₀W₀, starting from the crystal as relaxed in r²SCAN", "program": "dft", "settings": {"start": "PBE"}, "as_run": ["G₀W₀ from PBE, by the DFT code, on the structure that r²SCAN relaxed in the DFT code, with the screening's full dependence on frequency and without spin–orbit coupling or phonons."], "by_quantity": ["band gap, least direct gap: G₀W₀ from PBE"], "in_general": "One step of many-body perturbation theory corrects a starting functional's band edges for screened exchange and correlation. Excitons, phonons and spin–orbit coupling, which usually lower absorption edges, are left out. Started from r²SCAN it averaged 0.1 eV above 24 simple solids' measured gaps, and started from HSE06 0.3, scattering by 0.2. From r²SCAN, shallow filled d levels left gaps too narrow, by 1.4 eV in CuCl and 0.5 in ZnO, probably partly because our basis is incomplete. The DFT code calculates the quasiparticle levels. Our own scripts extrapolate them in plane waves and k-points, interpolate the corrections onto the crystal's denser bands, and for heavy atoms may estimate spin–orbit coupling from its effect in r²SCAN.", "caveats": ["One step of GW depends on its start. From PBE it usually leaves gaps too narrow, most with shallow filled d levels, or where it more than doubles PBE's gap."]}, "notes": ["G₀W₀ from PBE, by the DFT code, on the structure that r²SCAN relaxed in the DFT code, with the screening's full dependence on frequency and without spin–orbit coupling or phonons."], "structure": {"cell": {"a": 6.013, "b": 8.355, "c": 5.876}, "sites": [["Sr", "4c", 0.0491, 0.25, 0.4875], ["Pb", "4a", 0, 0, 0], ["O", "4c", 0.4639, 0.25, 0.597], ["O", "8d", 0.2045, 0.5511, 0.7016]], "relaxed_in": "r²SCAN", "starting_structure": "a measured one from the Crystallography Open Database"}, "values": {"band_gap_by_G₀W₀_from_PBE_in_eV": 1.42, "least_direct_gap_by_G₀W₀_from_PBE_in_eV": 1.42, "excess_of_the_least_direct_gap_over_the_band_gap_by_G₀W₀_from_PBE_in_eV": 0}, "notes_on_the_results": {"notes": ["Band gap by G₀W₀: 1.42 eV, direct, at Γ. Other k-points, in another valley or along a flat band, lie so near an edge in energy that whether the gap is direct is too close to tell. Taken at face value, the valence band is 0.02 eV lower at a point near k = (0, 0.33, 0) than at Γ. Here k is in the reciprocal axes of the conventional cell.", "In PBE, G₀W₀'s two edge states lie 0.86 eV apart. With bare exact exchange in place of PBE's exchange and correlation they would lie 5.0 eV apart, so screening takes back 3.6 eV. The quasiparticles' weights Z are 0.71 at the top and 0.72 at the bottom.", "Convergence: 54 k-points, with the screening and the empty bands cut off at 100 eV, give an unconverged 1.36 eV. Extrapolating the mesh, from 27 and 54 points, changes that by 0.00 eV. Extrapolating the basis, by runs with harder PAW files and cutoffs of up to 260 eV on a coarser mesh, and by a remainder that is fitted to higher cutoffs in small cells, changes it by +0.06 eV. The numerical error is about ±0.05 eV, mostly from the basis.", "Spin–orbit coupling changes r²SCAN's gap by under 0.02 eV."], "on_the_method": {"caveats": ["The numerical error is about ±0.05 eV, mostly from the basis."], "uncertainty_of_the_calculation": {"band gap": "0.05 eV"}}}, "run_times": {"this_calculation": ["G₀W₀@PBE quasiparticle energies with their ground state, 2 runs (20 atoms): 4.3 min (3×3×3 k-mesh, 754 bands, 100 eV screening cutoff) and 13 min (2 k-points, 2,910 bands, 260 eV screening cutoff) on 16 vCPUs.", "G₀W₀@PBE quasiparticle energies with their ground state (20 atoms, 54 k-points, 754 bands, 100 eV screening cutoff): 17 min on 60 vCPUs (Intel Xeon).", "G₀W₀@PBE quasiparticle energies with their ground state, 3 runs (20 atoms, 2 k-points): from 67 s (754 bands, 100 eV screening cutoff) to 6.3 min (1,521 bands, 165 eV screening cutoff) on 4 vCPUs (Intel Xeon), summing to 9.8 min.", "r²SCAN single point with band energies (20 atoms, 36 k-points, bands at 14 k-points): 15 s on 4 vCPUs (Intel Xeon).", "r²SCAN+SOC single point with band energies (20 atoms, 36 k-points, with a search for the band edges over many further k-points): 23 s on 16 vCPUs (AMD EPYC).", "Together these used 22 vCPU-hours."]}}